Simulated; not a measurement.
{"formula": "Y5Ge3O", "space_group": "P6_3/mcm", "property": "surface energy and work function", "of": {"face": "(0 0 0 1)", "terminations": ["Y2O, with Y3Ge3 at 1.57 Å beneath it as cut", "Y3Ge3, with Y2O at 1.57 Å beneath it as cut"]}, "method": {"name": "r²SCAN on a slab", "program": "dft", "known_error": "In our r²SCAN tests, work functions were 0.2 eV too low on average and up to 0.7 (37 faces of 16 crystals), and five elements' mean surface energies within 21% of measurement; compounds' are untested."}, "notes": ["The surface stress is rough: in our test on one face of a metal, it went from 0.8 to 1.9 N/m with the mesh and the thickness.", "The cut breaks 22.7 Y–Y (3.14 to 3.70 Å), 19.5 Y–Ge (3.02 to 3.44 Å) and 4.9 Y–O (2.50 Å) bonds per nm², for the two new faces together.", "The slab's two sides differ, so its energy and stress are their means, and any pair of numbers is in the order of the terminations.", "The slab is bare and stoichiometric. A learned potential (PET-OMat) chose its cut and starting positions, from which r²SCAN relaxed it, with its middle held. A reconstruction may have been missed, and no other thickness was tried."], "structure": {"cell": {"a": 8.433, "c": 6.286}, "sites": [["Y", "4d", "1/3", "2/3", 0], ["Y", "6g", 0.2306, 0, 0.25], ["Ge", "6g", 0.6024, 0, 0.25], ["O", "2b", 0, 0, 0]], "relaxed_in": "r²SCAN", "starting_structure": "a guess, made by putting other elements into another crystal's structure, and relaxing or resizing it with learned potentials", "slab": {"atoms": 36, "thickness_A": 12.6, "surface_cell": {"a": 8.43, "b": 8.43, "gamma": 120.0}}}, "values": {"mean_surface_energy_J_per_m2": 1.26, "work_function_eV": [2.19, 4.04], "mean_tensile_surface_stress_averaged_over_directions_N_per_m": 0.2, "outer_atoms_move_out_from_slab_middle_A": [{"Y": 0.13, "O": -0.56}, {"Y": -0.22, "Ge": -0.14}]}, "ground_state": {"method": "r²SCAN", "program": "dft", "energy_above_hull_meV_per_atom": 7, "magnetic_order": "none"}, "notes_on_the_results": {"notes": ["Another cut of this face gives 1.19 J/m²."]}, "run_times": {"this_property": ["The learned potential PET-OMat, first guess at the structure, which DFT may not use (18 atoms): 10 s on 4 vCPUs (AMD EPYC).", "The learned potential PET-OMat, screening and relaxations of candidate slabs, 3 runs (at most 112 atoms): from 53 s (1 face) to 4.2 min (12 faces) on 16 vCPUs (AMD EPYC), summing to 6.2 min.", "r²SCAN relaxation in a fixed cell, 4 runs (cell with vacuum): from 32 s (36 atoms, 30 k-points, 4 steps) to 3.9 min (72 atoms, 15 k-points, 7 steps) on 16 vCPUs (AMD EPYC), summing to 7.9 min.", "r²SCAN single point, 8 runs: from 15 s (18 atoms, 539 k-points) to 4.4 min (90 atoms, 24 k-points, cell with vacuum) on 16 vCPUs (AMD EPYC), summing to 12 min.", "Together these used 7.0 vCPU-hours.", "These runs were for 4 cuts of its faces together."]}}